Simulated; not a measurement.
{"formula": "Zr5Si4", "space_group": "P4_12_12", "property": "phonon-limited electrical resistivity", "method": {"name": "Harmonic phonons and their coupling to the electrons by linear response in r²SCAN, without spin–orbit coupling, and then the Boltzmann equation, whose result our own script scales to the converged plasma energy", "program": "dft", "known_error": "In our tests it gave 0.35 to 1.6 times the measured resistivities of 37 compounds, and typically 0.85 times."}, "notes": ["The mesh of phonons stands for a supercell 13 Å wide. The electrons' smearing of 0.4 eV, with which the phonons were calculated, can hide a weak charge-density wave. For the sums over the Fermi surface, the phonons and their coupling were interpolated onto a much denser mesh.", "The resistivity that is given without an axis is the inverse of the conductivity's mean over directions, the mean free path is a mean too, and the plasma energy a root mean square.", "In our tests on 20 superconductors, λ in r²SCAN was typically 1.5 times the value inferred from experiment."], "caution": "Some of these results are doubtful; see the notes after them.", "structure": {"cell": {"a": 7.14, "c": 13.063}, "sites": [["Zr", "4a", 0.1758, 0.1758, 0], ["Zr", "8b", 0.0009, 0.6485, 0.714], ["Zr", "8b", 0.0012, 0.855, 0.1233], ["Si", "8b", 0.052, 0.3, 0.8116], ["Si", "8b", 0.1479, 0.7951, 0.9279]], "relaxed_in": "r²SCAN", "starting_structure": "a calculated one from the Materials Project"}, "values": {"resistivity_300K_microohm_cm": 82, "resistivity_by_axis_300K_microohm_cm": {"a": 67, "c": 150}, "resistivity_rise_300K_percent_per_K": 0.38, "resistivity_77K_microohm_cm": 10, "resistivity_of_8nm_wire_along_best_of_three_axes_300K_microohm_cm": 95, "current_weighted_mean_free_path_300K_nm": 3.6, "drude_lifetime_300K_fs": 12, "electronic_thermal_conductivity_by_wiedemann_franz_300K_W_per_m_K": 8.9, "plasma_energy_eV": 2.3, "plasma_energy_by_axis_eV": {"a": 2.5, "c": 1.7}, "root_mean_square_fermi_speed_1e6_m_per_s": 0.26, "states_of_both_spins_at_fermi_level_per_eV_per_atom": 0.53, "electron_phonon_coupling_lambda": 0.36, "transport_electron_phonon_coupling": 0.37, "phonon_energy_below_which_half_of_the_transport_coupling_lies_meV": 20, "phonon_energy_below_which_half_of_the_resistivity_at_77K_lies_meV": 17}, "ground_state": {"method": "r²SCAN", "program": "dft", "energy_above_hull_meV_per_atom": 0, "magnetic_order": "none"}, "notes_on_the_results": {"notes": ["In μΩ cm, the resistivity is 1207 times the transport coupling, λ_tr, over the square of the plasma energy in eV, times 0.92 for how fully 300 K excites the phonons, and times 1.01 for the rest: the current favours the states that scatter least, and the bands change within kT of the Fermi level. The rise with temperature and the value at 77 K are by Ziman's formula, which at 77 K lay 10 to 80% above the full Boltzmann equation in our tests.", "The wire is a square one along a, the best of three directions at right angles, whose walls scatter every electron diffusely. Wires in other directions may differ: in our two tests on cubic metals, they gave up to 7% more in NiAl, and about twice as much in ReO₃.", "The mean free path isn't scaled to the converged plasma energy, and its convergence with the mesh for the Fermi surface wasn't checked. With an eighth of the points on the mesh for the Fermi surface, the resistivity comes out within 1%, and the wire's differs by under 1%. The full mesh's density of states is within 3% of the converged one. The phonons' own mesh wasn't refined. At q = (0, 0, 0.5), q = (0.5, 0, 0.5) and q = (0.5, 0.5, 0.5) in the reciprocal axes of the cell that is given, where a distortion would double the primitive cell, the phonons are merely interpolated, so an instability there could be missed."]}, "run_times": {"this_property": ["r²SCAN single point, 2 runs (36 atoms): 23 s (16 k-points) and 1.9 min (128 k-points) on 4 vCPUs (Intel Xeon 6975P-C).", "r²SCAN relaxation (36 atoms, 64 k-points, 4 steps): 62 s on 4 vCPUs (AMD EPYC 9R45).", "r²SCAN DFPT electron–phonon coupling with its ground state, Boltzmann resistivity and Eliashberg equations (36 atoms, 108 k-points, 4-point q-mesh, 2,048-point fine k- and q-mesh): 64 min on 60 vCPUs (AMD EPYC).", "Together these used 64 vCPU-hours."]}}